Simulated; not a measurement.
{"formula": "Li2Zn(CO3)2", "space_group": "R-3", "property": "spin–orbit splittings at the band edges", "method": {"name": "r²SCAN with spin–orbit coupling", "program": "dft", "known_error": "In our tests on 11 semiconductors with no atom heavier than tellurium, r²SCAN's split-off energies were typically 5% under the measured ones (in Carrier and Wei, arXiv:cond-mat/0403409), while its gaps are usually too narrow, and its spin splittings have had only one test against measurement (Sakano et al., arXiv:1205.3005)."}, "notes": ["The bands, and so the gap, were made self-consistent with spin–orbit coupling, with no atom moved.", "The crystal has an inversion, which with time reversal keeps every level twofold, so no band's spins are split.", "Coordinates of k are in the reciprocal axes of the conventional cell.", "The remaining notes are on the crystal's structure and ground state.", "The gap in r²SCAN is typically 20 to 30% too narrow, by our tests."], "values": {"r²SCAN_gap_without_the_coupling_eV": 4.38, "r²SCAN_gap_with_the_coupling_eV": 4.38, "valence_top_at": "near k = (0.54, −0.46, 1)", "conduction_bottom_at": "Γ", "valence_spin_splitting_meV": 0, "valence_spin_splitting_coefficient_α_eV_Å": 0, "conduction_spin_splitting_meV": 0, "conduction_spin_splitting_coefficient_α_eV_Å": 0}, "structure": {"cell": {"a": 4.686, "c": 15.776}, "sites": [["Li", "6c", 0, 0, 0.2007], ["Zn", "3a", 0, 0, 0], ["C", "6c", 0, 0, 0.4131], ["O", "18f", 0.0192, 0.2838, 0.5856]], "relaxed_in": "r²SCAN", "starting_structure": "a calculated one, made by putting other elements into a structure from the Materials Project or the Crystallography Open Database and relaxing it with the learned potential PET-OMat"}, "ground_state": {"method": "r²SCAN", "program": "dft", "energy_above_hull_meV_per_atom": 19, "magnetic_order": "none"}, "notes_on_the_results": {"notes": ["Without the coupling, neither edge is a threefold level that lies clear of the other bands, so no split-off energy is given."]}, "run_times": {"this_property": ["r²SCAN+SOC single point with band energies (11 atoms, 100 k-points, with a search for the band edges over many further k-points): 6 s on 16 vCPUs (Intel Xeon)."]}}